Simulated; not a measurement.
{"formula": "Cs2MnSnBr6", "space_group": "Fm-3m", "property": "band gap", "method": {"name": "HSE06, without phonons or spin–orbit coupling, but for the values that name the coupling", "program": "dft", "known_error": "We have no test on such magnets, and in our tests on 44 magnetic insulators of 3d metals HSE06 missed the measured gap by 0.7 eV on average."}, "notes": ["Whether the gap is direct is judged in the zone of the magnetic cell, which is twice as large as the crystal's primitive cell and folds its bands.", "Excitations within a partly filled d shell can absorb light far below this gap.", "That is with the moments along c, and is only an estimate, since a magnet's band edges may be other states in the two methods.", "The remaining notes are on the crystal's structure and ground state.", "r²SCAN+U+rVV10 can choose the wrong magnetic order, or give one to a crystal that really has none."], "structure": {"cell": {"a": 11.146}, "sites": [["Cs", "8c", 0.25, 0.25, 0.25], ["Mn", "4a", 0, 0, 0], ["Sn", "4b", 0.5, 0.5, 0.5], ["Br", "24e", 0.2394, 0, 0]], "relaxed_in": "r²SCAN+U+rVV10 (U = 1.7 eV on Mn)", "starting_structure": "a calculated one from the Alexandria database"}, "values": {"band_gap_eV": 2.72, "gap_type": "indirect", "least_direct_gap_eV": 2.81, "band_gap_with_spin_orbit_eV": 2.68, "sizes_of_the_largest_moments_within_atomic_spheres_μB": {"Mn": 4.52}}, "ground_state": {"method": "r²SCAN+U+rVV10", "program": "dft", "energy_above_hull_meV_per_atom": 17, "band_gap_eV": 2.31, "band_gap_with_spin_orbit_eV": 2.27, "magnetic_order": "antiferromagnetic"}, "notes_on_the_results": {"notes": ["The gap with spin–orbit coupling is HSE06's, less the 0.04 eV that the coupling takes from the gap in r²SCAN+U+rVV10 on this structure."]}, "run_times": {"this_property": ["HSE06 single point with band energies (20 atoms, 16 k-points, bands at 2 k-points, spin-polarised): 41 s on 16 vCPUs (Intel Xeon).", "PBEsol+U single point (20 atoms, 4 k-points, spin-polarised): 10 s on 4 vCPUs (Intel Xeon).", "HSE06 single point (20 atoms, 16 k-points, spin-polarised): 28 s on 16 vCPUs (Intel Xeon).", "Together these used 19 vCPU-minutes."]}}